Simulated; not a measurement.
{"material": "amorphous Zn₀.₇Al₀.₃O₁.₁₅ on GaN", "family": "amorphous insulators on GaN and silicon carbide", "design": {"channel": "GaN", "host": "Zn", "guest": "Al", "share": 0.3, "nitrogen": 0}, "what": "one periodic stack of amorphous Zn₀.₇Al₀.₃O₁.₁₅ and GaN(0001), with two interfaces", "formula": "Al20Ga120Zn46H18N120O85", "method": "Quenched from the melt with the learned potential PET-MAD, and partly relaxed in r²SCAN with the channel's inner planes held. The barriers use this stack's line-up, HSE06 edges for the channel, and dielectric-dependent PBE0 edges for the vibrating glass. The channel is two mirrored halves, whose backs are capped with hydrogen and face each other across a gap.", "check_against_measurements": {"summary": "Barriers for holes were compared with 18 photoemission values from three groups, mostly of simple oxides on GaN. A change of insulator within one group's values was 0.63 eV off, against 1.03 eV for predicting no change, but among the metal oxides alone it was hardly better than predicting no change. Barriers for electrons failed the same check (1.6 eV off, no better than no change), and oxynitrides, the interface's own dipole and the other properties are unchecked.", "properties": {"barrier for holes": {"bar": "missed, with an error in a change of 0.63 eV, where 0.5 was allowed and predicting no change gives 1.03", "least_change_taken_as_resolved": "0.65 eV"}}, "failed": {"barrier for electrons": "an error in a change of 1.63 eV, against a bar of 0.50 and 1.60 for predicting no change"}}, "known_limit": "Against 12 measured cases on GaN and SiC, ten of this method's conduction edges were within about 0.8 eV, as often high as low. MgO's was about 3 eV too low, and that of an oxide of Al and Ti 1.5 eV too high. So a change in the barrier for electrons between insulators was no better than predicting none.", "caveats": ["By our own rule, a cell is partly crystallised if its cations' strongest Bragg peak is over half a perfect crystal's. Glassy ones have 0.15 to 0.4 of it, and some lie between.", "The hybrid's gaps of these glasses can miss those of real films by about 2 eV either way. Silica's is 9.9 eV against a measured 8.9 (Afanas'ev and Stesmans, 2000), and MgO's barriers on GaN are 2.3 eV for holes and 0.1 for electrons, against a measured 1.2 and 2.8 (Supardan and colleagues, 2019)."], "against_photoemission": "This very pair wasn't compared. In the check's ZnO on GaN, the barrier for holes is 0.71 eV below one group's measured value. This design may miss by another amount.", "quench_ps": 13.8, "partly_crystallised": false, "strongest_bragg_peak_of_the_cations": 0.245, "barriers_ev": {"electrons": 0.522, "holes": 0.774}, "r2scan_gap_at_one_k_point_ev": 2.031, "largest_force_left_ev_angstrom": 0.093, "structure_from_learned_potential": {"lattice_angstrom": [[9.567, 5.524, 0.0], [-9.567, 5.524, 0.0], [0.0, 0.0, 48.77]], "sites_fractional": [["Ga", 0.9996, 0.4989, 0.5748], ["Ga", 0.1607, 0.8327, 0.5775], ["Ga", 0.9892, 0.9963, 0.5778], ["Ga", 0.1632, 0.3317, 0.5753], ["Ga", 0.3293, 0.6652, 0.5754], ["Ga", 0.3288, 0.1678, 0.5741], ["Ga", 0.4986, 0.5006, 0.5735], ["Ga", 0.661, 0.8346, 0.5764], ["Ga", 0.4956, 0.004, 0.5743], ["Ga", 0.6623, 0.3307, 0.5734], ["Ga", 0.83, 0.6655, 0.575], ["Ga", 0.829, 0.1645, 0.5751], ["N", 0.1646, 0.6676, 0.5625], ["N", 0.3276, 0.0001, 0.562], ["N", 0.1581, 0.1625, 0.5631], ["N", 0.3299, 0.4993, 0.562], ["N", 0.4945, 0.8338, 0.5629], ["N", 0.4971, 0.3333, 0.561], ["N", 0.6641, 0.6699, 0.5624], ["N", 0.8268, 0.9974, 0.5623], ["N", 0.6642, 0.1658, 0.5612], ["N", 0.8316, 0.4978, 0.5623], ["N", 0.9956, 0.8347, 0.563], ["N", 0.9961, 0.3306, 0.5621], ["Ga", 0.1667, 0.6676, 0.5224], ["Ga", 0.3322, 0.9996, 0.5222], ["Ga", 0.1648, 0.1656, 0.5225], ["Ga", 0.3325, 0.4999, 0.522], ["Ga", 0.4996, 0.8333, 0.5224], ["Ga", 0.4995, 0.3331, 0.5214], ["Ga", 0.6668, 0.6678, 0.5222], ["Ga", 0.8328, 0.9993, 0.5224], ["Ga", 0.6667, 0.1663, 0.5216], ["Ga", 0.8336, 0.5, 0.522], ["Ga", 0.0001, 0.8343, 0.5228], ["Ga", 0.9994, 0.3329, 0.5221], ["N", 0.0, 0.5, 0.5089], ["N", 0.1667, 0.8333, 0.5089], ["N", 0.0, 0.0, 0.5089], ["N", 0.1667, 0.3333, 0.5089], ["N", 0.3333, 0.6667, 0.5089], ["N", 0.3333, 0.1667, 0.5089], ["N", 0.5, 0.5, 0.5089], ["N", 0.6667, 0.8333, 0.5089], ["N", 0.5, 0.0, 0.5089], ["N", 0.6667, 0.3333, 0.5089], ["N", 0.8333, 0.6667, 0.5089], ["N", 0.8333, 0.1667, 0.5089], ["Ga", 0.0, 0.5, 0.4688], ["Ga", 0.1667, 0.8333, 0.4688], ["Ga", 0.0, 0.0, 0.4688], ["Ga", 0.1667, 0.3333, 0.4688], ["Ga", 0.3333, 0.6667, 0.4688], ["Ga", 0.3333, 0.1667, 0.4688], ["Ga", 0.5, 0.5, 0.4688], ["Ga", 0.6667, 0.8333, 0.4688], ["Ga", 0.5, 0.0, 0.4688], ["Ga", 0.6667, 0.3333, 0.4688], ["Ga", 0.8333, 0.6667, 0.4688], ["Ga", 0.8333, 0.1667, 0.4688], ["N", 0.1667, 0.6667, 0.4557], ["N", 0.3333, 1.0, 0.4557], ["N", 0.1667, 0.1667, 0.4557], ["N", 0.3333, 0.5, 0.4557], ["N", 0.5, 0.8333, 0.4557], ["N", 0.5, 0.3333, 0.4557], ["N", 0.6667, 0.6667, 0.4557], ["N", 0.8333, 1.0, 0.4557], ["N", 0.6667, 0.1667, 0.4557], ["N", 0.8333, 0.5, 0.4557], ["N", 0.0, 0.8333, 0.4557], ["N", 1.0, 0.3333, 0.4557], ["Ga", 0.1667, 0.6667, 0.4155], ["Ga", 0.3333, 1.0, 0.4155], ["Ga", 0.1667, 0.1667, 0.4155], ["Ga", 0.3333, 0.5, 0.4155], ["Ga", 0.5, 0.8333, 0.4155], ["Ga", 0.5, 0.3333, 0.4155], ["Ga", 0.6667, 0.6667, 0.4155], ["Ga", 0.8333, 1.0, 0.4155], ["Ga", 0.6667, 0.1667, 0.4155], ["Ga", 0.8333, 0.5, 0.4155], ["Ga", 0.0, 0.8333, 0.4155], ["Ga", 1.0, 0.3333, 0.4155], ["N", 0.0, 0.5, 0.4024], ["N", 0.1667, 0.8333, 0.4024], ["N", 0.0, 0.0, 0.4024], ["N", 0.1667, 0.3333, 0.4024], ["N", 0.3333, 0.6667, 0.4024], ["N", 0.3333, 0.1667, 0.4024], ["N", 0.5, 0.5, 0.4024], ["N", 0.6667, 0.8333, 0.4024], ["N", 0.5, 0.0, 0.4024], ["N", 0.6667, 0.3333, 0.4024], ["N", 0.8333, 0.6667, 0.4024], ["N", 0.8333, 0.1667, 0.4024], ["Ga", 0.0, 0.5, 0.3623], ["Ga", 0.1667, 0.8333, 0.3623], ["Ga", 0.0, 0.0, 0.3623], ["Ga", 0.1667, 0.3333, 0.3623], ["Ga", 0.3333, 0.6667, 0.3623], ["Ga", 0.3333, 0.1667, 0.3623], ["Ga", 0.5, 0.5, 0.3623], ["Ga", 0.6667, 0.8333, 0.3623], ["Ga", 0.5, 0.0, 0.3623], ["Ga", 0.6667, 0.3333, 0.3623], ["Ga", 0.8333, 0.6667, 0.3623], ["Ga", 0.8333, 0.1667, 0.3623], ["N", 0.1667, 0.6667, 0.3492], ["N", 0.3333, 1.0, 0.3492], ["N", 0.1667, 0.1667, 0.3492], ["N", 0.3333, 0.5, 0.3492], ["N", 0.5, 0.8333, 0.3492], ["N", 0.5, 0.3333, 0.3492], ["N", 0.6667, 0.6667, 0.3492], ["N", 0.8333, 1.0, 0.3492], ["N", 0.6667, 0.1667, 0.3492], ["N", 0.8333, 0.5, 0.3492], ["N", 0.0, 0.8333, 0.3492], ["N", 1.0, 0.3333, 0.3492], ["H", 0.3333, 1.0, 0.3282], ["H", 0.1667, 0.1667, 0.3282], ["H", 0.3333, 0.5, 0.3282], ["H", 0.5, 0.8333, 0.3282], ["H", 0.6667, 0.6667, 0.3282], ["H", 0.6667, 0.1667, 0.3282], ["H", 0.8333, 0.5, 0.3282], ["H", 0.0, 0.8333, 0.3282], ["H", 1.0, 0.3333, 0.3282], ["Ga", 0.0011, 0.4934, 0.9991], ["Ga", 0.1745, 0.8359, 0.002], ["Ga", 0.005, 0.9959, 0.9978], ["Ga", 0.1685, 0.3288, 0.0009], ["Ga", 0.3345, 0.6662, 0.0005], ["Ga", 0.3361, 0.1669, 0.001], ["Ga", 0.5025, 0.4987, 0.9997], ["Ga", 0.6683, 0.8314, 0.9997], ["Ga", 0.5071, 0.0068, 0.0014], ["Ga", 0.6709, 0.3359, 0.9994], ["Ga", 0.8388, 0.6672, 0.9993], ["Ga", 0.8331, 0.1649, 0.0012], ["N", 0.1663, 0.6629, 0.0125], ["N", 0.3388, 0.0018, 0.0146], ["N", 0.1672, 0.1624, 0.0135], ["N", 0.3343, 0.4986, 0.013], ["N", 0.5026, 0.8351, 0.0127], ["N", 0.5036, 0.3342, 0.0128], ["N", 0.6709, 0.6666, 0.0127], ["N", 0.8368, 0.9979, 0.0115], ["N", 0.6724, 0.1708, 0.0142], ["N", 0.8391, 0.5012, 0.0125], ["N", 0.0046, 0.8324, 0.0131], ["N", 0.001, 0.3299, 0.0134], ["Ga", 0.1662, 0.6656, 0.0532], ["Ga", 0.3341, 0.0006, 0.054], ["Ga", 0.1663, 0.1655, 0.0532], ["Ga", 0.3336, 0.4997, 0.0532], ["Ga", 0.5006, 0.8338, 0.0531], ["Ga", 0.5008, 0.3337, 0.0531], ["Ga", 0.6675, 0.6667, 0.0529], ["Ga", 0.8344, 0.9998, 0.0527], ["Ga", 0.6675, 0.1678, 0.0538], ["Ga", 0.8343, 0.5004, 0.0528], ["Ga", 0.0, 0.8334, 0.0531], ["Ga", 0.0004, 0.3334, 0.0534], ["N", 0.0, 0.5, 0.0664], ["N", 0.1667, 0.8333, 0.0664], ["N", 0.0, 0.0, 0.0664], ["N", 0.1667, 0.3333, 0.0664], ["N", 0.3333, 0.6667, 0.0664], ["N", 0.3333, 0.1667, 0.0664], ["N", 0.5, 0.5, 0.0664], ["N", 0.6667, 0.8333, 0.0664], ["N", 0.5, 0.0, 0.0664], ["N", 0.6667, 0.3333, 0.0664], ["N", 0.8333, 0.6667, 0.0664], ["N", 0.8333, 0.1667, 0.0664], ["Ga", 0.0, 0.5, 0.1065], ["Ga", 0.1667, 0.8333, 0.1065], ["Ga", 0.0, 0.0, 0.1065], ["Ga", 0.1667, 0.3333, 0.1065], ["Ga", 0.3333, 0.6667, 0.1065], ["Ga", 0.3333, 0.1667, 0.1065], ["Ga", 0.5, 0.5, 0.1065], ["Ga", 0.6667, 0.8333, 0.1065], ["Ga", 0.5, 0.0, 0.1065], ["Ga", 0.6667, 0.3333, 0.1065], ["Ga", 0.8333, 0.6667, 0.1065], ["Ga", 0.8333, 0.1667, 0.1065], ["N", 0.1667, 0.6667, 0.1196], ["N", 0.3333, 1.0, 0.1196], ["N", 0.1667, 0.1667, 0.1196], ["N", 0.3333, 0.5, 0.1196], ["N", 0.5, 0.8333, 0.1196], ["N", 0.5, 0.3333, 0.1196], ["N", 0.6667, 0.6667, 0.1196], ["N", 0.8333, 1.0, 0.1196], ["N", 0.6667, 0.1667, 0.1196], ["N", 0.8333, 0.5, 0.1196], ["N", 0.0, 0.8333, 0.1196], ["N", 1.0, 0.3333, 0.1196], ["Ga", 0.1667, 0.6667, 0.1598], ["Ga", 0.3333, 1.0, 0.1598], ["Ga", 0.1667, 0.1667, 0.1598], ["Ga", 0.3333, 0.5, 0.1598], ["Ga", 0.5, 0.8333, 0.1598], ["Ga", 0.5, 0.3333, 0.1598], ["Ga", 0.6667, 0.6667, 0.1598], ["Ga", 0.8333, 1.0, 0.1598], ["Ga", 0.6667, 0.1667, 0.1598], ["Ga", 0.8333, 0.5, 0.1598], ["Ga", 0.0, 0.8333, 0.1598], ["Ga", 1.0, 0.3333, 0.1598], ["N", 0.0, 0.5, 0.1729], ["N", 0.1667, 0.8333, 0.1729], ["N", 0.0, 0.0, 0.1729], ["N", 0.1667, 0.3333, 0.1729], ["N", 0.3333, 0.6667, 0.1729], ["N", 0.3333, 0.1667, 0.1729], ["N", 0.5, 0.5, 0.1729], ["N", 0.6667, 0.8333, 0.1729], ["N", 0.5, 0.0, 0.1729], ["N", 0.6667, 0.3333, 0.1729], ["N", 0.8333, 0.6667, 0.1729], ["N", 0.8333, 0.1667, 0.1729], ["Ga", 0.0, 0.5, 0.213], ["Ga", 0.1667, 0.8333, 0.213], ["Ga", 0.0, 0.0, 0.213], ["Ga", 0.1667, 0.3333, 0.213], ["Ga", 0.3333, 0.6667, 0.213], ["Ga", 0.3333, 0.1667, 0.213], ["Ga", 0.5, 0.5, 0.213], ["Ga", 0.6667, 0.8333, 0.213], ["Ga", 0.5, 0.0, 0.213], ["Ga", 0.6667, 0.3333, 0.213], ["Ga", 0.8333, 0.6667, 0.213], ["Ga", 0.8333, 0.1667, 0.213], ["N", 0.1667, 0.6667, 0.2261], ["N", 0.3333, 1.0, 0.2261], ["N", 0.1667, 0.1667, 0.2261], ["N", 0.3333, 0.5, 0.2261], ["N", 0.5, 0.8333, 0.2261], ["N", 0.5, 0.3333, 0.2261], ["N", 0.6667, 0.6667, 0.2261], ["N", 0.8333, 1.0, 0.2261], ["N", 0.6667, 0.1667, 0.2261], ["N", 0.8333, 0.5, 0.2261], ["N", 0.0, 0.8333, 0.2261], ["N", 1.0, 0.3333, 0.2261], ["H", 0.3333, 1.0, 0.2471], ["H", 0.1667, 0.1667, 0.2471], ["H", 0.3333, 0.5, 0.2471], ["H", 0.5, 0.8333, 0.2471], ["H", 0.6667, 0.6667, 0.2471], ["H", 0.6667, 0.1667, 0.2471], ["H", 0.8333, 0.5, 0.2471], ["H", 0.0, 0.8333, 0.2471], ["H", 1.0, 0.3333, 0.2471], ["Al", 0.4256, 0.1187, 0.7348], ["Zn", 0.6476, 0.0138, 0.7387], ["O", 0.3586, 0.2036, 0.7134], ["Al", 0.7146, 0.6317, 0.7989], ["O", 0.6979, 0.5567, 0.7664], ["Zn", 0.9151, 0.7086, 0.699], ["Zn", 0.6384, 0.7365, 0.6896], ["O", 0.6914, 0.7114, 0.8625], ["Zn", 0.7639, 0.3278, 0.7355], ["Al", 0.363, 0.211, 0.677], ["Zn", 0.3155, 0.3289, 0.7382], ["O", 0.4794, 0.2987, 0.9094], ["O", 0.5151, 0.3408, 0.6601], ["O", 0.5069, 0.6356, 0.9157], ["O", 0.2859, 0.6287, 0.8294], ["O", 0.2429, 0.489, 0.7719], ["O", 0.5083, 0.4894, 0.6114], ["O", 0.716, 0.7947, 0.8056], ["Al", 0.4899, 0.9967, 0.8962], ["Zn", 0.26, 0.8179, 0.7376], ["Zn", 0.1001, 0.6938, 0.8811], ["Zn", 0.8531, 0.7655, 0.6403], ["Zn", 0.4132, 0.6223, 0.7448], ["Zn", 0.1309, 0.154, 0.8403], ["O", 0.7168, 0.2746, 0.8068], ["O", 0.2664, 0.2488, 0.775], ["Zn", 0.5129, 0.6397, 0.6314], ["Al", 0.978, 0.196, 0.7382], ["O", 0.5493, 0.9346, 0.822], ["Zn", 0.8889, 0.3075, 0.7881], ["Al", 0.4859, 0.6638, 0.9494], ["Al", 0.6543, 0.5462, 0.7318], ["O", 0.7053, 0.4364, 0.7145], ["Zn", 0.3157, 0.6322, 0.6838], ["Zn", 0.0424, 0.8282, 0.944], ["O", 0.99, 0.4682, 0.8155], ["Zn", 0.5356, 0.9547, 0.6863], ["O", 0.4966, 0.0256, 0.6126], ["Zn", 0.9511, 0.3604, 0.8936], ["O", 0.1358, 0.2912, 0.9637], ["O", 0.8643, 0.616, 0.6647], ["Zn", 0.4912, 0.3572, 0.8434], ["Al", 0.3556, 0.0165, 0.9509], ["O", 0.57, 0.2292, 0.7548], ["Zn", 0.1621, 0.3295, 0.6857], ["Al", 0.1274, 0.4776, 0.8365], ["Zn", 0.2958, 0.6697, 0.7915], ["Zn", 0.2387, 0.8715, 0.6798], ["O", 0.9977, 0.2265, 0.7741], ["O", 0.1356, 0.3384, 0.7236], ["O", 0.3601, 0.8097, 0.6667], ["O", 0.1644, 0.8436, 0.6144], ["O", 0.9845, 0.0507, 0.7239], ["O", 0.6347, 0.3056, 0.6116], ["Al", 0.7927, 0.9996, 0.6358], ["O", 0.2775, 0.6542, 0.7216], ["O", 0.4796, 0.7557, 0.7732], ["O", 0.8587, 0.6754, 0.9612], ["Zn", 0.8524, 0.0071, 0.6934], ["O", 0.4356, 0.1103, 0.8069], ["O", 0.6952, 0.348, 0.9622], ["O", 0.6422, 0.8372, 0.6151], ["O", 0.1072, 0.8295, 0.7083], ["O", 0.9314, 0.449, 0.7573], ["O", 0.4808, 0.8487, 0.8822], ["Zn", 0.9826, 0.0649, 0.896], ["Al", 0.6849, 0.2045, 0.944], ["O", 0.2622, 0.0027, 0.7514], ["Zn", 0.3319, 0.0377, 0.8413], ["Zn", 0.5863, 0.3448, 0.785], ["O", 0.3305, 0.6462, 0.6148], ["O", 0.4978, 0.5204, 0.9626], ["O", 0.7563, 0.7044, 0.714], ["O", 0.0195, 0.469, 0.9605], ["Al", 0.5862, 0.0935, 0.8033], ["O", 0.3407, 0.1917, 0.6123], ["O", 0.7927, 0.868, 0.661], ["O", 0.477, 0.506, 0.7296], ["O", 0.3225, 0.2108, 0.8586], ["Zn", 0.7024, 0.4259, 0.6758], ["O", 0.635, 0.0705, 0.9184], ["Zn", 0.6037, 0.7763, 0.8879], ["O", 0.6462, 0.8172, 0.9611], ["Zn", 0.9869, 0.6054, 0.7839], ["O", 0.8257, 0.6423, 0.6119], ["O", 0.8236, 0.1744, 0.9614], ["O", 0.5207, 0.0581, 0.9645], ["O", 0.171, 0.1044, 0.9071], ["Al", 0.6654, 0.1693, 0.6298], ["O", 0.474, 0.6251, 0.6691], ["O", 0.8237, 0.1906, 0.7263], ["O", 0.4591, 0.9903, 0.7208], ["O", 0.5793, 0.4671, 0.8127], ["Al", 0.7697, 0.6185, 0.8756], ["O", 0.7977, 0.1448, 0.6126], ["O", 0.1595, 0.3433, 0.6133], ["O", 0.9339, 0.1407, 0.6613], ["O", 0.3516, 0.0025, 0.9152], ["Zn", 0.638, 0.3037, 0.8897], ["O", 0.6574, 0.9072, 0.7078], ["Zn", 0.5305, 0.4728, 0.9236], ["O", 0.9894, 0.2404, 0.915], ["O", 0.6679, 0.0341, 0.7778], ["O", 0.775, 0.3233, 0.6534], ["Al", 0.4993, 0.3372, 0.6243], ["Zn", 0.311, 0.0112, 0.6268], ["O", 0.3235, 0.1467, 0.9635], ["Zn", 0.3876, 0.8069, 0.8467], ["Zn", 0.8416, 0.517, 0.9365], ["Al", 0.1698, 0.4969, 0.6268], ["Al", 0.9991, 0.3031, 0.9484], ["Zn", 0.0439, 0.8112, 0.8338], ["Al", 0.6105, 0.8681, 0.7948], ["Zn", 0.1764, 0.6594, 0.9454], ["Zn", 0.4658, 0.8551, 0.6319], ["Zn", 0.9307, 0.3088, 0.6613], ["Zn", 0.738, 0.9911, 0.9359], ["O", 0.9494, 0.0437, 0.8569], ["O", 0.1369, 0.4664, 0.6629], ["Zn", 0.8831, 0.5254, 0.6316], ["Zn", 0.1212, 0.5104, 0.7442], ["O", 0.8808, 0.6527, 0.8099], ["O", 0.1728, 0.7124, 0.7705], ["O", 0.0109, 0.9747, 0.96], ["O", 0.3398, 0.6702, 0.9618], ["O", 0.8024, 0.9047, 0.911], ["Zn", 0.7755, 0.753, 0.9345], ["O", 0.0554, 0.6831, 0.9211], ["O", 0.792, 0.3415, 0.9151], ["Zn", 0.1019, 0.1683, 0.6344], ["O", 0.6466, 0.0269, 0.653], ["O", 0.2225, 0.2277, 0.6659], ["Zn", 0.2582, 0.0749, 0.7877], ["O", 0.2285, 0.842, 0.8542], ["Zn", 0.1693, 0.154, 0.9446], ["O", 0.9541, 0.0036, 0.6156], ["O", 0.4902, 0.1211, 0.8732], ["O", 0.7382, 0.5869, 0.9115], ["O", 0.1493, 0.3319, 0.8245], ["Zn", 0.8172, 0.456, 0.8301], ["Al", 0.3408, 0.1492, 0.8938], ["Zn", 0.8109, 0.878, 0.8417], ["O", 0.1424, 0.0007, 0.82], ["Zn", 0.1186, 0.9959, 0.7272], ["O", 0.3442, 0.0538, 0.6653], ["O", 0.0217, 0.4997, 0.6132], ["O", 0.2145, 0.8527, 0.9641], ["Al", 0.1708, 0.3252, 0.7881], ["O", 0.6948, 0.4436, 0.8607], ["O", 0.9439, 0.7063, 0.8659], ["O", 0.0727, 0.4976, 0.87]]}, "structure_after_r2scan": {"lattice_angstrom": [[9.567, 5.524, 0.0], [-9.567, 5.524, 0.0], [0.0, 0.0, 48.77]], "sites_fractional": [["Ga", 0.0009, 0.4999, 0.5751], ["Ga", 0.1622, 0.8337, 0.5774], ["Ga", 0.9909, 0.9978, 0.5777], ["Ga", 0.1645, 0.3328, 0.5754], ["Ga", 0.331, 0.6666, 0.5757], ["Ga", 0.33, 0.1686, 0.5742], ["Ga", 0.4995, 0.5011, 0.5738], ["Ga", 0.6625, 0.8356, 0.5766], ["Ga", 0.4968, 0.0047, 0.5745], ["Ga", 0.6636, 0.3311, 0.5735], ["Ga", 0.8314, 0.6665, 0.5753], ["Ga", 0.83, 0.165, 0.5751], ["N", 0.1659, 0.6682, 0.5626], ["N", 0.3293, 0.0013, 0.562], ["N", 0.1598, 0.164, 0.5631], ["N", 0.3315, 0.5004, 0.5621], ["N", 0.4957, 0.8347, 0.563], ["N", 0.4983, 0.3343, 0.561], ["N", 0.6653, 0.6705, 0.5625], ["N", 0.8281, 0.9982, 0.5622], ["N", 0.6653, 0.1665, 0.5612], ["N", 0.8329, 0.4987, 0.5624], ["N", 0.9968, 0.8355, 0.5629], ["N", 0.9972, 0.3316, 0.5622], ["Ga", 0.1669, 0.6676, 0.5225], ["Ga", 0.3324, 0.9996, 0.5223], ["Ga", 0.1648, 0.1657, 0.5226], ["Ga", 0.3328, 0.5, 0.5221], ["Ga", 0.4996, 0.8334, 0.5225], ["Ga", 0.4997, 0.3333, 0.5215], ["Ga", 0.6671, 0.6679, 0.5224], ["Ga", 0.8329, 0.9994, 0.5225], ["Ga", 0.6667, 0.1664, 0.5217], ["Ga", 0.8337, 0.5001, 0.5222], ["Ga", 0.0001, 0.8344, 0.5229], ["Ga", 0.9994, 0.333, 0.5222], ["N", 0.0, 0.5, 0.5089], ["N", 0.1667, 0.8333, 0.5089], ["N", 0.0, 0.0, 0.5089], ["N", 0.1667, 0.3333, 0.5089], ["N", 0.3333, 0.6667, 0.5089], ["N", 0.3333, 0.1667, 0.5089], ["N", 0.5, 0.5, 0.5089], ["N", 0.6667, 0.8333, 0.5089], ["N", 0.5, 0.0, 0.5089], ["N", 0.6667, 0.3333, 0.5089], ["N", 0.8333, 0.6667, 0.5089], ["N", 0.8333, 0.1667, 0.5089], ["Ga", 0.0, 0.5, 0.4688], ["Ga", 0.1667, 0.8333, 0.4688], ["Ga", 0.0, 0.0, 0.4688], ["Ga", 0.1667, 0.3333, 0.4688], ["Ga", 0.3333, 0.6667, 0.4688], ["Ga", 0.3333, 0.1667, 0.4688], ["Ga", 0.5, 0.5, 0.4688], ["Ga", 0.6667, 0.8333, 0.4688], ["Ga", 0.5, 0.0, 0.4688], ["Ga", 0.6667, 0.3333, 0.4688], ["Ga", 0.8333, 0.6667, 0.4688], ["Ga", 0.8333, 0.1667, 0.4688], ["N", 0.1667, 0.6667, 0.4557], ["N", 0.3333, 1.0, 0.4557], ["N", 0.1667, 0.1667, 0.4557], ["N", 0.3333, 0.5, 0.4557], ["N", 0.5, 0.8333, 0.4557], ["N", 0.5, 0.3333, 0.4557], ["N", 0.6667, 0.6667, 0.4557], ["N", 0.8333, 1.0, 0.4557], ["N", 0.6667, 0.1667, 0.4557], ["N", 0.8333, 0.5, 0.4557], ["N", 0.0, 0.8333, 0.4557], ["N", 1.0, 0.3333, 0.4557], ["Ga", 0.1667, 0.6667, 0.4155], ["Ga", 0.3333, 1.0, 0.4155], ["Ga", 0.1667, 0.1667, 0.4155], ["Ga", 0.3333, 0.5, 0.4155], ["Ga", 0.5, 0.8333, 0.4155], ["Ga", 0.5, 0.3333, 0.4155], ["Ga", 0.6667, 0.6667, 0.4155], ["Ga", 0.8333, 1.0, 0.4155], ["Ga", 0.6667, 0.1667, 0.4155], ["Ga", 0.8333, 0.5, 0.4155], ["Ga", 0.0, 0.8333, 0.4155], ["Ga", 1.0, 0.3333, 0.4155], ["N", 0.0, 0.5, 0.4024], ["N", 0.1667, 0.8333, 0.4024], ["N", 0.0, 0.0, 0.4024], ["N", 0.1667, 0.3333, 0.4024], ["N", 0.3333, 0.6667, 0.4024], ["N", 0.3333, 0.1667, 0.4024], ["N", 0.5, 0.5, 0.4024], ["N", 0.6667, 0.8333, 0.4024], ["N", 0.5, 0.0, 0.4024], ["N", 0.6667, 0.3333, 0.4024], ["N", 0.8333, 0.6667, 0.4024], ["N", 0.8333, 0.1667, 0.4024], ["Ga", 0.0, 0.5, 0.3623], ["Ga", 0.1667, 0.8333, 0.3623], ["Ga", 0.0, 0.0, 0.3623], ["Ga", 0.1667, 0.3333, 0.3623], ["Ga", 0.3333, 0.6667, 0.3623], ["Ga", 0.3333, 0.1667, 0.3623], ["Ga", 0.5, 0.5, 0.3623], ["Ga", 0.6667, 0.8333, 0.3623], ["Ga", 0.5, 0.0, 0.3623], ["Ga", 0.6667, 0.3333, 0.3623], ["Ga", 0.8333, 0.6667, 0.3623], ["Ga", 0.8333, 0.1667, 0.3623], ["N", 0.1667, 0.6667, 0.3492], ["N", 0.3333, 1.0, 0.3492], ["N", 0.1667, 0.1667, 0.3492], ["N", 0.3333, 0.5, 0.3492], ["N", 0.5, 0.8333, 0.3492], ["N", 0.5, 0.3333, 0.3492], ["N", 0.6667, 0.6667, 0.3492], ["N", 0.8333, 1.0, 0.3492], ["N", 0.6667, 0.1667, 0.3492], ["N", 0.8333, 0.5, 0.3492], ["N", 0.0, 0.8333, 0.3492], ["N", 1.0, 0.3333, 0.3492], ["H", 0.3333, 1.0, 0.3282], ["H", 0.1667, 0.1667, 0.3282], ["H", 0.3333, 0.5, 0.3282], ["H", 0.5, 0.8333, 0.3282], ["H", 0.6667, 0.6667, 0.3282], ["H", 0.6667, 0.1667, 0.3282], ["H", 0.8333, 0.5, 0.3282], ["H", 0.0, 0.8333, 0.3282], ["H", 1.0, 0.3333, 0.3282], ["Ga", 0.0009, 0.4938, 0.9991], ["Ga", 0.1744, 0.8366, 0.0019], ["Ga", 0.0049, 0.9961, 0.9975], ["Ga", 0.1679, 0.3288, 0.0008], ["Ga", 0.334, 0.6663, 0.0004], ["Ga", 0.3354, 0.1671, 0.0008], ["Ga", 0.5022, 0.4992, 0.9995], ["Ga", 0.6679, 0.8316, 0.9993], ["Ga", 0.5065, 0.0072, 0.0012], ["Ga", 0.6705, 0.3362, 0.9994], ["Ga", 0.8386, 0.6675, 0.9993], ["Ga", 0.8327, 0.1652, 0.001], ["N", 0.1662, 0.6635, 0.0126], ["N", 0.3387, 0.0024, 0.0146], ["N", 0.1669, 0.1627, 0.0134], ["N", 0.3338, 0.4988, 0.013], ["N", 0.5023, 0.8354, 0.0126], ["N", 0.5031, 0.3345, 0.0127], ["N", 0.6708, 0.6672, 0.0127], ["N", 0.8366, 0.9983, 0.0114], ["N", 0.672, 0.1709, 0.0142], ["N", 0.8389, 0.5015, 0.0126], ["N", 0.0047, 0.833, 0.0131], ["N", 0.0006, 0.3301, 0.0135], ["Ga", 0.1661, 0.6657, 0.0531], ["Ga", 0.3342, 0.0007, 0.0539], ["Ga", 0.1662, 0.1655, 0.0531], ["Ga", 0.3334, 0.4996, 0.0531], ["Ga", 0.5005, 0.8339, 0.053], ["Ga", 0.5006, 0.3337, 0.0529], ["Ga", 0.6675, 0.6667, 0.0528], ["Ga", 0.8343, 0.9996, 0.0525], ["Ga", 0.6675, 0.1677, 0.0536], ["Ga", 0.8343, 0.5005, 0.0527], ["Ga", 0.0002, 0.8335, 0.053], ["Ga", 0.0001, 0.3332, 0.0533], ["N", 0.0, 0.5, 0.0664], ["N", 0.1667, 0.8333, 0.0664], ["N", 0.0, 0.0, 0.0664], ["N", 0.1667, 0.3333, 0.0664], ["N", 0.3333, 0.6667, 0.0664], ["N", 0.3333, 0.1667, 0.0664], ["N", 0.5, 0.5, 0.0664], ["N", 0.6667, 0.8333, 0.0664], ["N", 0.5, 0.0, 0.0664], ["N", 0.6667, 0.3333, 0.0664], ["N", 0.8333, 0.6667, 0.0664], ["N", 0.8333, 0.1667, 0.0664], ["Ga", 0.0, 0.5, 0.1065], ["Ga", 0.1667, 0.8333, 0.1065], ["Ga", 0.0, 0.0, 0.1065], ["Ga", 0.1667, 0.3333, 0.1065], ["Ga", 0.3333, 0.6667, 0.1065], ["Ga", 0.3333, 0.1667, 0.1065], ["Ga", 0.5, 0.5, 0.1065], ["Ga", 0.6667, 0.8333, 0.1065], ["Ga", 0.5, 0.0, 0.1065], ["Ga", 0.6667, 0.3333, 0.1065], ["Ga", 0.8333, 0.6667, 0.1065], ["Ga", 0.8333, 0.1667, 0.1065], ["N", 0.1667, 0.6667, 0.1196], ["N", 0.3333, 1.0, 0.1196], ["N", 0.1667, 0.1667, 0.1196], ["N", 0.3333, 0.5, 0.1196], ["N", 0.5, 0.8333, 0.1196], ["N", 0.5, 0.3333, 0.1196], ["N", 0.6667, 0.6667, 0.1196], ["N", 0.8333, 1.0, 0.1196], ["N", 0.6667, 0.1667, 0.1196], ["N", 0.8333, 0.5, 0.1196], ["N", 0.0, 0.8333, 0.1196], ["N", 1.0, 0.3333, 0.1196], ["Ga", 0.1667, 0.6667, 0.1598], ["Ga", 0.3333, 1.0, 0.1598], ["Ga", 0.1667, 0.1667, 0.1598], ["Ga", 0.3333, 0.5, 0.1598], ["Ga", 0.5, 0.8333, 0.1598], ["Ga", 0.5, 0.3333, 0.1598], ["Ga", 0.6667, 0.6667, 0.1598], ["Ga", 0.8333, 1.0, 0.1598], ["Ga", 0.6667, 0.1667, 0.1598], ["Ga", 0.8333, 0.5, 0.1598], ["Ga", 0.0, 0.8333, 0.1598], ["Ga", 1.0, 0.3333, 0.1598], ["N", 0.0, 0.5, 0.1729], ["N", 0.1667, 0.8333, 0.1729], ["N", 0.0, 0.0, 0.1729], ["N", 0.1667, 0.3333, 0.1729], ["N", 0.3333, 0.6667, 0.1729], ["N", 0.3333, 0.1667, 0.1729], ["N", 0.5, 0.5, 0.1729], ["N", 0.6667, 0.8333, 0.1729], ["N", 0.5, 0.0, 0.1729], ["N", 0.6667, 0.3333, 0.1729], ["N", 0.8333, 0.6667, 0.1729], ["N", 0.8333, 0.1667, 0.1729], ["Ga", 0.0, 0.5, 0.213], ["Ga", 0.1667, 0.8333, 0.213], ["Ga", 0.0, 0.0, 0.213], ["Ga", 0.1667, 0.3333, 0.213], ["Ga", 0.3333, 0.6667, 0.213], ["Ga", 0.3333, 0.1667, 0.213], ["Ga", 0.5, 0.5, 0.213], ["Ga", 0.6667, 0.8333, 0.213], ["Ga", 0.5, 0.0, 0.213], ["Ga", 0.6667, 0.3333, 0.213], ["Ga", 0.8333, 0.6667, 0.213], ["Ga", 0.8333, 0.1667, 0.213], ["N", 0.1667, 0.6667, 0.2261], ["N", 0.3333, 1.0, 0.2261], ["N", 0.1667, 0.1667, 0.2261], ["N", 0.3333, 0.5, 0.2261], ["N", 0.5, 0.8333, 0.2261], ["N", 0.5, 0.3333, 0.2261], ["N", 0.6667, 0.6667, 0.2261], ["N", 0.8333, 1.0, 0.2261], ["N", 0.6667, 0.1667, 0.2261], ["N", 0.8333, 0.5, 0.2261], ["N", 0.0, 0.8333, 0.2261], ["N", 1.0, 0.3333, 0.2261], ["H", 0.3333, 1.0, 0.2471], ["H", 0.1667, 0.1667, 0.2471], ["H", 0.3333, 0.5, 0.2471], ["H", 0.5, 0.8333, 0.2471], ["H", 0.6667, 0.6667, 0.2471], ["H", 0.6667, 0.1667, 0.2471], ["H", 0.8333, 0.5, 0.2471], ["H", 0.0, 0.8333, 0.2471], ["H", 1.0, 0.3333, 0.2471], ["Al", 0.4308, 0.1222, 0.7348], ["Zn", 0.6538, 0.0185, 0.739], ["O", 0.3647, 0.2072, 0.7133], ["Al", 0.7212, 0.6345, 0.7991], ["O", 0.7101, 0.5621, 0.7666], ["Zn", 0.9185, 0.7019, 0.7004], ["Zn", 0.6449, 0.7403, 0.6902], ["O", 0.6921, 0.7141, 0.8626], ["Zn", 0.7727, 0.3332, 0.7359], ["Al", 0.3647, 0.212, 0.6771], ["Zn", 0.3229, 0.3309, 0.7385], ["O", 0.4811, 0.3011, 0.9095], ["O", 0.5177, 0.3388, 0.6601], ["O", 0.5023, 0.6348, 0.9153], ["O", 0.2924, 0.63, 0.8302], ["O", 0.2497, 0.4916, 0.7724], ["O", 0.5109, 0.4901, 0.6116], ["O", 0.7222, 0.7975, 0.8055], ["Al", 0.4898, 0.9991, 0.8962], ["Zn", 0.2681, 0.8209, 0.739], ["Zn", 0.1025, 0.6969, 0.8808], ["Zn", 0.8562, 0.7675, 0.6409], ["Zn", 0.4198, 0.6234, 0.7458], ["Zn", 0.1344, 0.1564, 0.8403], ["O", 0.7233, 0.2769, 0.8075], ["O", 0.2728, 0.2515, 0.7754], ["Zn", 0.5178, 0.6417, 0.6318], ["Al", 0.9847, 0.1985, 0.7387], ["O", 0.5572, 0.937, 0.8229], ["Zn", 0.896, 0.31, 0.7888], ["Al", 0.485, 0.664, 0.9492], ["Al", 0.6638, 0.5519, 0.7323], ["O", 0.7224, 0.4488, 0.7144], ["Zn", 0.3217, 0.6349, 0.6847], ["Zn", 0.0431, 0.8275, 0.9439], ["O", 0.9959, 0.4706, 0.8161], ["Zn", 0.5412, 0.9569, 0.6868], ["O", 0.4986, 0.0258, 0.6128], ["Zn", 0.9537, 0.3663, 0.8941], ["O", 0.1332, 0.2899, 0.9638], ["O", 0.8669, 0.6191, 0.6648], ["Zn", 0.4959, 0.3624, 0.8434], ["Al", 0.355, 0.0179, 0.9506], ["O", 0.5766, 0.2371, 0.754], ["Zn", 0.1617, 0.3283, 0.6862], ["Al", 0.1327, 0.4801, 0.8371], ["Zn", 0.3012, 0.671, 0.7923], ["Zn", 0.2453, 0.8734, 0.6814], ["O", 0.0044, 0.2291, 0.7745], ["O", 0.1421, 0.3408, 0.7241], ["O", 0.3648, 0.8115, 0.6673], ["O", 0.1665, 0.8434, 0.6142], ["O", 0.9902, 0.0532, 0.7241], ["O", 0.6348, 0.3041, 0.6114], ["Al", 0.7966, 0.0026, 0.636], ["O", 0.2841, 0.657, 0.7224], ["O", 0.4842, 0.7594, 0.7736], ["O", 0.8591, 0.6766, 0.9614], ["Zn", 0.8582, 0.0108, 0.6936], ["O", 0.4421, 0.1114, 0.8069], ["O", 0.6939, 0.349, 0.9623], ["O", 0.6455, 0.839, 0.6152], ["O", 0.1109, 0.8276, 0.7093], ["O", 0.9392, 0.452, 0.758], ["O", 0.4804, 0.8504, 0.8828], ["Zn", 0.9827, 0.0664, 0.8956], ["Al", 0.6849, 0.2067, 0.944], ["O", 0.2679, 0.0059, 0.7514], ["Zn", 0.3352, 0.0413, 0.8411], ["Zn", 0.5948, 0.348, 0.7851], ["O", 0.3343, 0.6482, 0.6148], ["O", 0.4977, 0.5216, 0.9625], ["O", 0.7639, 0.7108, 0.7146], ["O", 0.0197, 0.4696, 0.9608], ["Al", 0.5934, 0.0957, 0.8044], ["O", 0.3423, 0.1923, 0.6122], ["O", 0.7968, 0.8722, 0.6611], ["O", 0.4857, 0.509, 0.7303], ["O", 0.327, 0.2154, 0.8584], ["Zn", 0.7049, 0.4277, 0.6758], ["O", 0.6349, 0.0735, 0.9185], ["Zn", 0.602, 0.7762, 0.8878], ["O", 0.6458, 0.8174, 0.9607], ["Zn", 0.9931, 0.6079, 0.7846], ["O", 0.8308, 0.6461, 0.6121], ["O", 0.8228, 0.176, 0.9614], ["O", 0.5198, 0.0595, 0.9644], ["O", 0.1723, 0.1078, 0.9065], ["Al", 0.6682, 0.1709, 0.6299], ["O", 0.4802, 0.6291, 0.6695], ["O", 0.8313, 0.1943, 0.7266], ["O", 0.4653, 0.9944, 0.7209], ["O", 0.5844, 0.4693, 0.8126], ["Al", 0.7724, 0.6235, 0.8758], ["O", 0.7988, 0.1455, 0.6125], ["O", 0.1631, 0.3465, 0.6133], ["O", 0.9383, 0.1447, 0.6613], ["O", 0.3516, 0.0056, 0.9151], ["Zn", 0.64, 0.3066, 0.8896], ["O", 0.6635, 0.9114, 0.7081], ["Zn", 0.53, 0.4749, 0.9232], ["O", 0.9894, 0.243, 0.915], ["O", 0.6721, 0.0372, 0.7783], ["O", 0.778, 0.3257, 0.6532], ["Al", 0.501, 0.3371, 0.6244], ["Zn", 0.3117, 0.011, 0.6272], ["O", 0.3205, 0.1459, 0.9634], ["Zn", 0.3912, 0.81, 0.8468], ["Zn", 0.8392, 0.5187, 0.9363], ["Al", 0.1738, 0.4994, 0.6272], ["Al", 0.998, 0.3039, 0.9484], ["Zn", 0.0476, 0.8152, 0.8342], ["Al", 0.6164, 0.8712, 0.7951], ["Zn", 0.1756, 0.6591, 0.9454], ["Zn", 0.4694, 0.8566, 0.6325], ["Zn", 0.9339, 0.3123, 0.6614], ["Zn", 0.7366, 0.9929, 0.9355], ["O", 0.9513, 0.0468, 0.8566], ["O", 0.1405, 0.4683, 0.6632], ["Zn", 0.8919, 0.5327, 0.6322], ["Zn", 0.1276, 0.512, 0.7446], ["O", 0.8868, 0.6554, 0.8106], ["O", 0.1801, 0.7182, 0.7719], ["O", 0.0112, 0.9741, 0.9598], ["O", 0.339, 0.6697, 0.9618], ["O", 0.8036, 0.9071, 0.9111], ["Zn", 0.7769, 0.7566, 0.9349], ["O", 0.0559, 0.6835, 0.921], ["O", 0.7927, 0.3438, 0.9154], ["Zn", 0.1057, 0.1709, 0.6346], ["O", 0.6504, 0.0294, 0.6531], ["O", 0.2277, 0.233, 0.6658], ["Zn", 0.2653, 0.0781, 0.7879], ["O", 0.2319, 0.8451, 0.8541], ["Zn", 0.1675, 0.1545, 0.944], ["O", 0.9577, 0.0076, 0.6154], ["O", 0.4923, 0.124, 0.8731], ["O", 0.7383, 0.5911, 0.9117], ["O", 0.1543, 0.3345, 0.8248], ["Zn", 0.8233, 0.4588, 0.8306], ["Al", 0.3428, 0.1533, 0.8935], ["Zn", 0.8131, 0.88, 0.8417], ["O", 0.1471, 0.004, 0.82], ["Zn", 0.1188, 0.9921, 0.7281], ["O", 0.3422, 0.0534, 0.6655], ["O", 0.0257, 0.5018, 0.6133], ["O", 0.2154, 0.8536, 0.964], ["Al", 0.1775, 0.3277, 0.7885], ["O", 0.7005, 0.4489, 0.8611], ["O", 0.9475, 0.7155, 0.8669], ["O", 0.0759, 0.5018, 0.8704]]}, "definitions": "The barrier for holes is the channel's valence edge less the insulator's, and that for electrons is the insulator's conduction edge less the channel's. By our own rule, the glass's valence edge passes over one filled level for every 20 anions, which in oxides usually puts it 0.2 to 0.7 eV under the highest, and with nitrogen can put it further. Its conduction edge passes over up to as many empty levels that are spread over fewer than ten atoms.", "run_times": ["r²SCAN and HSE06 on the channel's crystal (4 atoms): 11 s on 16 vCPUs (Intel Xeon).", "melt, quench and vibrations of the glass with PET-MAD, 6 runs (129 atoms): 1,602 to 2,040 s each on 4 vCPUs (AMD EPYC, Intel Xeon).", "r²SCAN relaxation of the glass in the DFT code, 6 runs (129 atoms): 251 to 1,633 s each on 16 vCPUs (Intel Xeon).", "levels of the glass in the DFT code, once with HSE06 and twice with dielectric-dependent PBE0, 6 runs (129 atoms): 436 to 1,385 s each on 16 vCPUs (Intel Xeon).", "melt and quench of the insulator on the channel with PET-MAD, 10 runs (319 atoms): 819 to 1,285 s each on 16 vCPUs (AMD EPYC, Intel Xeon).", "r²SCAN relaxation of the stack in the DFT code, 10 runs (409 atoms): 409 to 1,229 s each on 16 vCPUs (Intel Xeon)."]}